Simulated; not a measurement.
{"material": "amorphous SiO₂/largely crystalline HfO₂ with an oxide layer of 75% Lu and 25% Ho", "family": "dipole layers between amorphous silica and largely crystalline hafnia", "design": {"dopant": "Ho", "codopant": "Lu", "share": 75}, "added_cations_1e14_per_cm2": {"Ho": 1.81, "Lu": 5.44}, "method": "Learned potentials made this structure. NEP89 quenched the two films, and PET-MAD relaxed them, and then, with every mass set to 25 u, melted the middle of the stack at 5000 K, held it at 3200 K for 4.5 ps, cooled it to 1400 K in 9 ps and then to 100 K, and relaxed it. r²SCAN in our DFT code at 500 eV (PAW, Γ point, dipole correction) then relaxed it for up to 12 steps, towards 0.12 eV/Å. Atoms tagged 0 stayed where the potentials put them, and those tagged 2 moved as one body. The undoped stacks' and crystalline oxides' values were calculated beforehand in our DFT code, with the same PAW files. A threshold shift is the vacuum step of a blank, which is the same stack with a layer of HfO₂, less this stack's. The learned potential is poor for open 4f shells, so it melted Y in place of Ho, and only the DFT relaxation tells the two apart. There Ho is trivalent, with its 4f electrons held in the core, so their levels are left out of the gap.", "check_against_measurements": "This method missed its check: for six elements, differences between mean shifts were 0.32 V off, where 0.25 was allowed and predicting no change gives 0.44. That supports a large change's direction, and not its size. The other quantities are unchecked. No measured shift was compared for Ho. No measured shift was compared for Lu.", "limits": "There is no silicon channel, gate metal or fixed charge, and the layer was put at the interface by hand. The potentials have no explicit long-range electrostatics. PET-MAD's energies favour large dipoles more than r²SCAN's do, so it probably exaggerates differences between layers. The slab's free faces can set its gap. The melt's height is fixed by an assumed volume for each oxide, which the added thickness mostly repeats.", "note": "This is one small glass. Its step scatters from glass to glass by 0.6 to 1.2 V, depending on the layer, so only the mean of many is a prediction. A state's shares are as our DFT code divides it among the atoms, and another division would give other shares.", "caution": "Some of these results are doubtful; see the notes after them.", "zero_of_the_shifts": "The blank only adds HfO₂ to HfO₂, which should shift nothing, yet its vacuum step lies 0.26 ± 0.05 V from that of the stack with no layer, for an unknown cause. So the zero of these shifts is unsure by about that much, and those from the blank were mostly more negative than the measured ones. This layer's mean shift is negative from the blank and positive from the stack with no layer, so the calculation doesn't show which way it moves a threshold.", "threshold_shift_of_all_cells_V": {"mean": -0.136, "standard_error": 0.077, "cells": 128, "mean_from_the_stack_with_no_layer": 0.129}, "r2SCAN": {"vacuum_step_hafnia_less_silica_eV": -1.699, "slab_gap_eV": 3.586, "highest_filled_state_shares": {"O": 0.85, "Si": 0.01, "Hf": 0.01, "Lu": 0.13, "Ho": 0.0}, "lowest_empty_state_shares": {"O": 0.39, "Si": 0.0, "Hf": 0.61, "Lu": 0.0, "Ho": 0.0}, "threshold_shift_V": 0.003, "largest_force_left_eV_per_angstrom": 0.049, "dopants": {"Ho": {"effective_coordination_number": 4.74, "oxygen_bond_angstrom": 2.195, "share_of_its_oxygens_on_Si": 0.1, "share_of_its_oxygens_on_Hf": 0.7}, "Lu": {"effective_coordination_number": 5.14, "oxygen_bond_angstrom": 2.22, "share_of_its_oxygens_on_Si": 0.35, "share_of_its_oxygens_on_Hf": 0.52}}, "Si_O_Si_bridges": 44, "oxygens_on_one_Si": 8, "O_O_bonds": 0}, "structure_from_the_learned_potentials": {"cell_angstrom": [10.5, 10.5, 29.0], "elements": "O O O O O Si Si O O O O O O O Si O O Si O O O Si Si Si Si O O Si O O O Si O Si O O O O O O O Si O O O Si O Si O O Si Si O O Si O Si O O Si Si O O O Si O Si O O Si O Si O O O O Hf Hf O Hf Hf O O O O O O O O Hf O O Hf Hf O Hf O Hf Hf O O O Hf O Hf Hf O Hf O Hf O O O O Hf O Hf Hf O Hf O Hf O Hf O O O O O O O O O O O O O O O Hf Hf Hf O O O Lu O O Lu Lu O O O O Ho O O Lu O Ho O O Lu Lu", "tags": "00010000110000011110000101110100111110010010011010111110110100111001111021121221221111122221212221111121122211212212122211121112221211222121211211111111111111111111", "positions_angstrom": [[8.595, 2.858, 5.195], [7.49, 2.323, 7.505], [4.572, 2.184, 7.79], [4.941, 4.167, 12.089], [8.938, 7.068, 8.446], [7.246, 3.088, 6.096], [4.482, 1.883, 6.2], [7.182, 4.684, 6.379], [7.508, 3.048, 12.553], [4.548, 0.247, 9.6], [0.291, 10.341, 7.86], [3.583, 8.041, 5.743], [9.866, 8.601, 6.153], [5.073, 6.066, 6.307], [10.054, 2.414, 5.797], [0.862, 2.911, 10.557], [2.248, 4.644, 12.054], [4.699, 1.857, 9.39], [1.947, 0.417, 9.851], [5.875, 2.416, 5.516], [7.478, 7.368, 6.345], [3.532, 6.531, 6.347], [8.811, 2.454, 8.427], [0.761, 9.244, 13.531], [6.568, 6.095, 6.882], [8.562, 4.157, 8.956], [3.101, 8.657, 10.516], [2.08, 1.822, 10.656], [2.935, 6.519, 7.868], [3.591, 5.136, 9.863], [10.207, 0.818, 5.459], [3.209, 9.513, 6.331], [0.214, 2.198, 13.503], [1.714, 1.589, 13.674], [1.841, 8.147, 12.877], [2.379, 1.556, 12.205], [9.034, 1.194, 9.385], [2.65, 5.409, 5.534], [6.499, 6.269, 8.503], [5.93, 2.391, 10.341], [4.184, 0.282, 5.955], [2.167, 3.931, 6.074], [1.052, 5.436, 9.752], [8.343, 9.506, 7.972], [10.048, 2.59, 7.407], [8.046, 5.776, 9.16], [5.359, 1.784, 13.04], [9.527, 10.202, 8.869], [7.978, 5.937, 10.783], [0.786, 3.398, 5.371], [3.749, 5.133, 11.473], [3.363, 8.249, 12.075], [9.754, 9.273, 10.126], [3.126, 7.972, 15.294], [0.909, 4.464, 11.064], [2.064, 4.099, 7.709], [3.171, 9.878, 9.454], [4.395, 9.165, 12.831], [1.741, 9.798, 5.735], [8.928, 6.04, 12.132], [8.673, 8.107, 7.177], [3.147, 9.31, 7.933], [10.154, 4.952, 11.9], [3.818, 6.65, 12.094], [9.161, 9.135, 11.635], [3.262, 2.797, 5.67], [2.335, 5.307, 8.78], [9.464, 7.583, 12.093], [7.698, 9.656, 11.914], [6.01, 2.798, 11.952], [10.349, 9.96, 12.427], [0.245, 10.005, 6.269], [3.826, 2.694, 23.738], [8.268, 0.593, 14.337], [5.243, 7.789, 17.988], [1.385, 2.693, 23.799], [8.627, 0.705, 19.685], [2.534, 4.443, 23.373], [9.034, 7.942, 21.784], [1.096, 9.817, 18.564], [10.446, 6.192, 22.274], [9.075, 9.698, 23.735], [2.941, 9.109, 17.898], [6.772, 8.025, 14.209], [1.018, 10.366, 16.568], [9.841, 4.615, 17.986], [5.012, 9.747, 20.057], [9.074, 2.697, 23.737], [6.633, 2.695, 23.792], [2.533, 0.942, 23.372], [6.314, 0.945, 21.974], [10.228, 6.114, 20.158], [7.78, 4.444, 23.366], [6.202, 5.978, 18.287], [1.384, 9.691, 23.797], [10.447, 2.694, 22.268], [9.037, 0.951, 21.781], [8.817, 4.557, 19.662], [3.6, 0.774, 19.668], [4.958, 6.195, 20.121], [10.265, 8.741, 14.728], [9.53, 2.164, 15.958], [2.533, 7.941, 23.374], [5.288, 9.695, 15.748], [0.898, 5.96, 18.146], [5.196, 6.195, 22.264], [6.31, 4.445, 21.975], [7.781, 7.944, 23.366], [5.868, 2.814, 16.034], [5.737, 2.679, 17.953], [3.786, 0.945, 21.787], [2.671, 2.284, 14.766], [6.634, 6.195, 23.79], [3.827, 9.697, 23.744], [9.11, 7.952, 19.691], [3.785, 7.949, 21.787], [3.781, 8.108, 19.542], [7.783, 0.945, 23.364], [1.062, 0.944, 21.983], [10.449, 9.692, 22.268], [10.183, 9.731, 20.204], [3.528, 4.632, 19.628], [6.93, 6.355, 16.477], [5.196, 2.694, 22.265], [2.544, 6.486, 19.273], [1.828, 1.258, 18.864], [9.672, 2.651, 19.907], [1.06, 4.445, 21.987], [1.386, 6.192, 23.805], [3.829, 6.195, 23.741], [2.411, 9.582, 20.185], [6.634, 9.695, 23.792], [7.08, 4.056, 18.815], [9.769, 0.554, 18.082], [9.031, 4.451, 21.782], [3.782, 4.449, 21.784], [9.075, 6.194, 23.746], [0.061, 7.937, 18.262], [1.062, 7.939, 21.986], [8.84, 2.401, 14.052], [5.195, 9.696, 22.269], [9.526, 10.486, 16.005], [4.527, 2.709, 19.976], [6.312, 7.946, 21.975], [1.713, 10.474, 14.098], [3.139, 9.943, 15.935], [7.123, 1.3, 18.524], [4.17, 5.398, 14.813], [5.197, 7.401, 15.468], [8.397, 7.292, 15.164], [1.85, 4.108, 18.686], [7.734, 9.38, 19.424], [8.507, 5.744, 13.649], [3.382, 2.547, 10.043], [2.253, 6.25, 14.5], [7.791, 6.448, 19.424], [4.678, 4.573, 17.995], [6.296, 9.979, 13.499], [4.561, 0.969, 17.882], [0.358, 2.595, 17.832], [8.142, 9.24, 16.592], [1.128, 5.879, 16.242], [4.545, 3.306, 14.539], [6.235, 9.817, 17.737]]}, "structure_after_r2SCAN": {"cell_angstrom": [10.5, 10.5, 29.0], "elements": "O O O O O Si Si O O O O O O O Si O O Si O O O Si Si Si Si O O Si O O O Si O Si O O O O O O O Si O O O Si O Si O O Si Si O O Si O Si O O Si Si O O O Si O Si O O Si O Si O O O O Hf Hf O Hf Hf O O O O O O O O Hf O O Hf Hf O Hf O Hf Hf O O O Hf O Hf Hf O Hf O Hf O O O O Hf O Hf Hf O Hf O Hf O Hf O O O O O O O O O O O O O O O Hf Hf Hf O O O Lu O O Lu Lu O O O O Ho O O Lu O Ho O O Lu Lu", "tags": "00010000110000011110000101110100111110010010011010111110110100111001111021121221221111122221212221111121122211212212122211121112221211222121211211111111111111111111", "positions_angstrom": [[8.595, 2.858, 5.195], [7.49, 2.323, 7.505], [4.572, 2.184, 7.79], [4.888, 4.178, 12.044], [8.938, 7.068, 8.446], [7.246, 3.088, 6.096], [4.482, 1.883, 6.2], [7.182, 4.684, 6.379], [7.442, 3.105, 12.414], [4.504, 0.254, 9.622], [0.291, 10.341, 7.86], [3.583, 8.041, 5.743], [9.866, 8.601, 6.153], [5.073, 6.066, 6.307], [10.054, 2.414, 5.797], [0.822, 2.935, 10.501], [2.2, 4.658, 12.025], [4.665, 1.855, 9.371], [1.904, 0.438, 9.822], [5.875, 2.416, 5.516], [7.478, 7.368, 6.345], [3.532, 6.531, 6.347], [8.811, 2.454, 8.427], [0.599, 9.18, 13.385], [6.568, 6.095, 6.882], [8.571, 4.151, 8.942], [2.998, 8.631, 10.43], [2.044, 1.852, 10.603], [2.935, 6.519, 7.868], [3.58, 5.135, 9.85], [10.207, 0.818, 5.459], [3.209, 9.513, 6.331], [0.132, 2.175, 13.409], [1.601, 1.518, 13.577], [1.652, 8.083, 12.688], [2.349, 1.612, 12.156], [9.042, 1.193, 9.389], [2.65, 5.409, 5.534], [6.499, 6.269, 8.503], [5.914, 2.434, 10.247], [4.184, 0.282, 5.955], [2.167, 3.931, 6.074], [1.04, 5.467, 9.73], [8.343, 9.506, 7.972], [10.048, 2.59, 7.407], [8.04, 5.764, 9.128], [5.29, 1.769, 12.878], [9.527, 10.202, 8.869], [7.916, 5.898, 10.741], [0.786, 3.398, 5.371], [3.7, 5.155, 11.456], [3.21, 8.237, 11.986], [9.745, 9.208, 10.078], [2.883, 7.962, 15.077], [0.869, 4.48, 11.021], [2.064, 4.099, 7.709], [3.127, 9.892, 9.438], [4.2, 9.194, 12.745], [1.741, 9.798, 5.735], [8.844, 5.998, 12.082], [8.673, 8.107, 7.177], [3.147, 9.31, 7.933], [10.125, 4.974, 11.867], [3.752, 6.674, 12.048], [9.023, 9.09, 11.533], [3.262, 2.797, 5.67], [2.335, 5.307, 8.78], [9.326, 7.56, 12.075], [7.546, 9.604, 11.706], [5.957, 2.82, 11.848], [10.157, 9.958, 12.353], [0.245, 10.005, 6.269], [3.414, 2.554, 23.408], [8.115, 0.598, 14.084], [4.898, 7.673, 17.672], [0.972, 2.553, 23.469], [8.28, 0.58, 19.376], [2.121, 4.302, 23.043], [8.622, 7.802, 21.454], [0.759, 9.7, 18.274], [10.033, 6.052, 21.944], [8.662, 9.557, 23.404], [2.635, 9.068, 17.633], [6.612, 7.964, 13.936], [0.774, 10.442, 16.331], [9.503, 4.477, 17.674], [4.657, 9.606, 19.744], [8.662, 2.557, 23.407], [6.22, 2.554, 23.462], [2.12, 0.802, 23.042], [5.901, 0.805, 21.643], [9.862, 5.992, 19.831], [7.367, 4.304, 23.036], [5.843, 5.858, 17.958], [0.972, 9.551, 23.467], [10.035, 2.554, 21.938], [8.624, 0.81, 21.451], [8.46, 4.429, 19.328], [3.251, 0.624, 19.342], [4.589, 6.063, 19.793], [10.118, 8.681, 14.588], [9.282, 2.127, 15.777], [2.121, 7.801, 23.044], [5.1, 9.635, 15.461], [0.539, 5.835, 17.833], [4.783, 6.055, 21.934], [5.897, 4.305, 21.645], [7.368, 7.803, 23.036], [5.667, 2.762, 15.781], [5.396, 2.561, 17.67], [3.374, 0.805, 21.457], [2.571, 2.094, 14.728], [6.221, 6.055, 23.46], [3.414, 9.557, 23.414], [8.753, 7.821, 19.36], [3.372, 7.808, 21.457], [3.426, 7.97, 19.223], [7.37, 0.805, 23.034], [0.649, 0.803, 21.653], [10.036, 9.552, 21.938], [9.818, 9.59, 19.886], [3.171, 4.506, 19.295], [6.638, 6.286, 16.198], [4.783, 2.554, 21.935], [2.19, 6.362, 18.936], [1.463, 1.141, 18.672], [9.334, 2.525, 19.612], [0.647, 4.305, 21.657], [0.974, 6.052, 23.475], [3.417, 6.055, 23.411], [2.039, 9.426, 19.895], [6.222, 9.555, 23.462], [6.72, 3.938, 18.511], [9.437, 0.439, 17.8], [8.618, 4.31, 21.452], [3.37, 4.308, 21.454], [8.662, 6.054, 23.416], [-0.297, 7.823, 17.927], [0.649, 7.798, 21.655], [8.731, 2.414, 13.882], [4.783, 9.555, 21.939], [9.276, 10.431, 15.744], [4.171, 2.566, 19.661], [5.899, 7.805, 21.645], [1.591, 10.39, 13.894], [2.96, 9.995, 15.729], [6.766, 1.177, 18.254], [3.888, 5.352, 14.609], [4.954, 7.354, 15.126], [8.184, 7.251, 14.994], [1.512, 3.992, 18.343], [7.39, 9.254, 19.111], [8.39, 5.634, 13.568], [3.352, 2.566, 10.005], [2.003, 6.256, 14.301], [7.434, 6.321, 19.086], [4.324, 4.436, 17.676], [6.145, 9.966, 13.321], [4.207, 0.842, 17.529], [0.059, 2.457, 17.595], [7.878, 9.184, 16.307], [0.778, 5.819, 15.933], [4.332, 3.273, 14.32], [5.933, 9.695, 17.468]]}, "notes_on_the_results": {"known_limit": "Where our DFT code holds a lanthanide's 4f shell in the core, it uses pslibrary's PAW files with an added f projector. That projector was set by agreement with VASP, so a repeat in VASP isn't wholly independent. "}, "run_times": ["melt and quench of 2 cells with the learned potential PET-MAD, 64 runs (164 atoms): 2,231 to 6,120 s each on 4 vCPUs (AMD EPYC, Intel Xeon).", "r²SCAN relaxation in our DFT code, 128 runs (164 atoms): 119 to 1,340 s each on 16 vCPUs (AMD EPYC, Intel Xeon).", "HSE06 single point in our DFT code, 4 runs (164 atoms): 562 to 1,025 s each on 16 vCPUs (AMD EPYC, Intel Xeon)."]}